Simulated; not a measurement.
{"formula": "ScInSe3", "space_group": "Cmc2_1", "property": "Raman spectrum", "method": {"name": "harmonic modes at Γ, from force constants by displacements in r²SCAN+rVV10, and Born charges and Raman tensors by perturbation theory in r²SCAN, with Placzek's formula for a powder's areas at 532 nm and 300 K, off resonance", "program": "The DFT code, with our own scripts for the modes, their symmetries and their areas", "known_error": "In our tests on 40 insulators, half of 110 measured Raman lines were met within 1.4%, and nine in ten within 7%; the line of largest area was the one that is measured strongest in 8 of 10 crystals (whose spectra we took from memory), and no efficiency was set against a measured one."}, "notes": ["Strongest means of largest area. Widths aren't calculated, and a narrow line may stand taller.", "Only a few kinds of bond are examined in naming a mode's motion, so it may also stretch others.", "Stability away from Γ wasn't calculated."], "caution": "Some of these results are doubtful; see the notes after them.", "structure": {"cell": {"a": 3.884, "b": 19.191, "c": 6.852}, "sites": [["Sc", "4a", 0, 0.1662, 0], ["In", "4a", 0, 0.3608, 0.0144], ["Se", "4a", 0, 0.0838, 0.3145], ["Se", "4a", 0, 0.2454, 0.6566], ["Se", "4a", 0, 0.4135, 0.3617]], "relaxed_in": "r²SCAN+rVV10", "starting_structure": "a calculated one from the Alexandria database"}, "values": {"lines_allowed_by_symmetry": 27, "strongest_line_cm-1": 109, "strongest_line_percent_of_area": 24, "strongest_line_efficiency_1e-9_per_cm_per_sr": 3600, "total_efficiency_1e-9_per_cm_per_sr": 15000, "lines": [{"frequency_cm-1": 10, "symmetry": "A2", "area_percent_of_strongest": null, "kinetic_energy_and_motion": "In 60%, Se 39%"}, {"frequency_cm-1": 31, "symmetry": "B2", "area_percent_of_strongest": null, "kinetic_energy_and_motion": "In 47%, Se 47%"}, {"frequency_cm-1": 43, "symmetry": "A1", "area_percent_of_strongest": null, "kinetic_energy_and_motion": "In 64%, Se 29%"}, {"frequency_cm-1": 48, "symmetry": "B1", "area_percent_of_strongest": null, "kinetic_energy_and_motion": "Se 55%, In 36%"}, {"frequency_cm-1": 68, "symmetry": "B2", "area_percent_of_strongest": 1, "kinetic_energy_and_motion": "In 48%, Se 31%, Sc 21%"}, {"frequency_cm-1": 69, "symmetry": "A2", "area_percent_of_strongest": 2, "kinetic_energy_and_motion": "Se 64%, Sc 33%"}, {"frequency_cm-1": 74, "symmetry": "A1", "area_percent_of_strongest": 44, "kinetic_energy_and_motion": "Se 69%, In 25%"}, {"frequency_cm-1": 104, "symmetry": "A1", "area_percent_of_strongest": 24, "kinetic_energy_and_motion": "Se 81%"}, {"frequency_cm-1": 106, "symmetry": "A2", "area_percent_of_strongest": "<1", "kinetic_energy_and_motion": "Se 97%"}, {"frequency_cm-1": 106, "symmetry": "B2", "area_percent_of_strongest": "<1", "kinetic_energy_and_motion": "Se 87%"}, {"frequency_cm-1": 109, "symmetry": "A1", "area_percent_of_strongest": 100, "kinetic_energy_and_motion": "Se 79%, Sc 16%"}, {"frequency_cm-1": 112, "symmetry": "B1", "area_percent_of_strongest": 23, "kinetic_energy_and_motion": "Se 89%"}, {"frequency_cm-1": 141, "symmetry": "B2", "area_percent_of_strongest": "<1", "kinetic_energy_and_motion": "Se 94%; stretches In–Se"}, {"frequency_cm-1": 147, "symmetry": "A1", "area_percent_of_strongest": 29, "kinetic_energy_and_motion": "Se 96%; stretches Sc–Se"}, {"frequency_cm-1": 181, "symmetry": "B2", "area_percent_of_strongest": "<1", "kinetic_energy_and_motion": "Se 96%"}, {"frequency_cm-1": 187, "symmetry": "B1", "area_percent_of_strongest": 5, "kinetic_energy_and_motion": "Se 62%, In 34%; stretches In–Se"}, {"frequency_cm-1": 188, "symmetry": "A2", "area_percent_of_strongest": 1, "kinetic_energy_and_motion": "Se 64%, In 36%; stretches In–Se"}, {"frequency_cm-1": 191, "symmetry": "A1", "area_percent_of_strongest": 93, "kinetic_energy_and_motion": "Se 79%; stretches In–Se"}, {"frequency_cm-1": 191, "symmetry": "B2", "area_percent_of_strongest": 28, "kinetic_energy_and_motion": "Se 81%; stretches In–Se"}, {"frequency_cm-1": 193, "symmetry": "B1", "area_percent_of_strongest": 12, "kinetic_energy_and_motion": "Sc 64%, Se 34%; stretches Sc–Se"}, {"frequency_cm-1": 194, "symmetry": "A2", "area_percent_of_strongest": "<1", "kinetic_energy_and_motion": "Sc 65%, Se 35%; stretches Sc–Se"}, {"frequency_cm-1": 196, "symmetry": "A1", "area_percent_of_strongest": 13, "kinetic_energy_and_motion": "Se 52%, In 30%, Sc 18%; stretches In–Se and Sc–Se"}, {"frequency_cm-1": 200, "symmetry": "B2", "area_percent_of_strongest": "<1", "kinetic_energy_and_motion": "Se 58%, In 29%; stretches In–Se"}, {"frequency_cm-1": 227, "symmetry": "A1", "area_percent_of_strongest": 5, "kinetic_energy_and_motion": "Sc 46%, Se 34%, In 20%; stretches Sc–Se"}, {"frequency_cm-1": 238, "symmetry": "B2", "area_percent_of_strongest": "<1", "kinetic_energy_and_motion": "Sc 57%, Se 25%, In 19%; stretches Sc–Se"}, {"frequency_cm-1": 275, "symmetry": "B2", "area_percent_of_strongest": 2, "kinetic_energy_and_motion": "Sc 74%, Se 22%; stretches Sc–Se"}, {"frequency_cm-1": 279, "symmetry": "A1", "area_percent_of_strongest": 37, "kinetic_energy_and_motion": "Sc 73%, Se 21%; stretches Sc–Se"}], "optical_modes_by_where_symmetry_allows_them": {"Raman": "5A2", "Raman and infrared": "9A1 + 4B1 + 9B2"}, "mean_electronic_permittivity": 8.12}, "ground_state": {"method": "r²SCAN+rVV10", "program": "dft", "energy_above_hull_meV_per_atom": 62, "magnetic_order": "none"}, "notes_on_the_results": {"notes": ["Its lines under 50 cm⁻¹ aren't counted among the strongest, in the shares or in the efficiencies. They lie close to the laser's own line, and their areas go nearly as the inverse square of an unsure frequency. As calculated, and in percent of the strongest line above 50 cm⁻¹, those areas are 16 at 10, 20 at 31, 2 at 43 and under 1 at 48 cm⁻¹.", "The line at 191 cm⁻¹ is 93% as strong as the strongest, so a small error could make them change places.", "In the vibration at 109 cm⁻¹, with the largest move of an atom taken as 0.1 Å, the first-order changes of length include +0.01 to +0.03 Å for In–Se (2.59 to 2.98 Å long, and changing most at 2.98) and +0.02 to +0.04 Å for Sc–Se (2.65 to 2.80 Å long, and changing most at 2.80).", "For the three strongest lines above 50 cm⁻¹, the sites with at least 15% of the kinetic energy are: Se3 (55%), Se1 (20%) and Sc (16%) in the A1 line at 109 cm⁻¹; Se3 (52%) and Se1 (25%) in the A1 line at 191 cm⁻¹; Se1 (31%), In (25%) and Se2 (23%) in the A1 line at 74 cm⁻¹. An element's sites are numbered in the structure's order.", "With a least direct gap of only 1.43 eV in r²SCAN+rVV10, the Raman strengths are rough, and in our test a gap of 1.2 eV gave ZnO the wrong strongest line. They grow fast as a gap narrows, so any error in the gap shows in them, and a laser of 2.33 eV that is near the real gap, or above it, gives other strengths, by resonance.", "The lowest frequency is too near zero to tell whether the crystal would distort, since for such a vibration a real one under 20 cm⁻¹ can't be told from an imaginary one.", "Polar modes are given at their transverse frequencies, with only the Raman area that is scattered within about 15 cm⁻¹ of those. Their longitudinal and oblique waves scatter at other frequencies, up to 288 cm⁻¹, and are left out of the lines, the total and the shares.", "The remaining notes are on the crystal's structure and ground state.", "In a separate calculation of its elastic constants at 0 K, a strain lowered the structure's energy, so it came out mechanically unstable. These values are for it undistorted.", "At its size, the gap in r²SCAN+rVV10 is typically 20 to 40% too narrow, by our tests, and can be under half the real one."]}, "run_times": {"this_property": ["r²SCAN+rVV10 finite-difference Γ-point phonons with their ground state (10 atoms, 135 k-points): 1.9 min on 16 vCPUs (AMD EPYC).", "r²SCAN DFPT permittivity and Born charges with their ground state (10 atoms, 135 k-points, further k-points of its own for the field's response): 49 s on 16 vCPUs (Intel Xeon).", "r²SCAN DFPT Raman tensors and χ⁽²⁾ with their ground state (10 atoms, 36 k-points, 288-point k-mesh for the density and further k-points of its own for the field's response): 5.5 min on 16 vCPUs (AMD EPYC).", "Together these used 2.2 vCPU-hours."]}}